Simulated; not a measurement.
{"material": "amorphous Al₀.₅Ti₀.₅O₁.₅N₀.₁₇ on monolayer MoS₂", "family": "amorphous insulators on monolayer channels", "design": {"channel": "MoS2", "host": "Ti", "guest": "Al", "share": 0.5, "nitrogen": 0.1}, "what": "one periodic stack of amorphous Al₀.₅Ti₀.₅O₁.₅N₀.₁₇ and monolayer MoS₂, with two interfaces", "formula": "Al24Mo12Ti24H8N8O76S24", "method": "A stack is periodic, with one perfect trigonal prismatic sheet of 12 formula units between the two faces of a film of the insulator. The film was melted and quenched alone by the learned potential PET-MAD, with every mass set to 25 u, and four hydrogens on each face, which extra anions balance (two H₂O in an oxide). Restraints kept it within 21 Å, the anions apart, and each hydrogen on an anion near its face. That potential, with D3's dispersion, laid the sheet on the film and set the stack's height. Then r²SCAN+rVV10 relaxed its atoms for up to about eight steps at Γ, and r²SCAN at one other k-point lined up the sheet and the film's middle by the potentials at their atoms. The insulator's edges are medians over 6 cells of the glass alone, which PET-MAD quenched and r²SCAN relaxed. They are from PBE0 with 1/ε∞ of exact exchange, in one snapshot of PET-MAD's zero-point and 300 K vibrations. The sheet is cut from the 2H crystal, as r²SCAN+rVV10 relaxes that. Its edges are the free sheet's in HSE06, each moved as spin–orbit coupling moves r²SCAN's. The code is our DFT code, but for the crystal, the spin–orbit shifts and the glass's ε∞, which are VASP's.", "check_against_measurements": {"summary": "This method failed its check, against 20 barriers for holes by photoemission on MoS₂ and WS₂ of one or more layers. A change of insulator was 1.31 eV off (root mean square), where 0.5 was allowed and predicting no change gives 1.28. The values were 1.0 eV off, and the worst, one each of TiO₂ and ZnO, 2.5 eV. Three changes of channel on silica were 0.95 eV off, against 0.57. Six conduction edges by internal photoemission were from 0.4 eV too low to 1.4 eV too high. These figures are from before hydrogen was tethered to the anions in the melt. The channel's gap, which the barrier for electrons subtracts, is unchecked, as are the density, the permittivity and the bonds.", "properties": {}}, "caveats": ["The barriers rest on the dipoles of the film's faces, which the potential and the assumed amount of hydrogen set, and the standard errors leave that out. The potential feels no long-range field, and nothing keeps a film unpolarised. So a stack's barriers are for the film's middle, between faces whose own can differ by 2 eV. An insulator that is grown on a sheet may meet it quite differently, and its screening of the sheet's gap isn't included.", "A stack has a gap if r²SCAN gives it over 0.3 eV at its one k-point. The others are averaged in, and the mean is unsound if they are the majority.", "By our own rule, a cell is partly crystallised if its cations' strongest Bragg peak is over half a perfect crystal's. Glassy ones have 0.15 to 0.4 of it, and some lie between.", "The hybrid's gaps of these glasses can miss those of real films by about 2 eV either way. Silica's is 9.9 eV against a measured 8.9 (Afanas'ev and Stesmans, 2000).", "The quick quench leaves defects in some films, such as molecules of water, or silicon with under four anions."], "against_photoemission": "This very pair wasn't compared. In the check's Al₂O₃ on monolayer MoS₂, the insulator's conduction edge over the channel's valence edge is 0.31 eV above one group's measured value, and the barrier for holes is 0.61 eV below one group's measured value. In the check's Al₂O₃ on multilayer MoS₂, the barrier for holes is within 0.1 eV of the median of 2 series of measurements (whose values span 0.0 eV). In the check's TiO₂ on monolayer MoS₂, the barrier for holes is within 0.1 eV of one group's measured value. In the check's TiO₂ on multilayer MoS₂, the barrier for holes is 2.49 eV above one group's measured value. Those two groups' measurements conflict by about 2.5 eV, once the calculated change with thickness is allowed for. In the check's Al₀.₅₇Hf₀.₄₃O₁.₇₂ on multilayer MoS₂, the barrier for holes is 0.18 eV below one group's measured value. In the check's Al₀.₇₁Hf₀.₂₉O₁.₆₅ on multilayer MoS₂, the barrier for holes is 0.25 eV below one group's measured value. Nitrogen moves the valence edge, and this design may miss by another amount.", "this_stack": {"electron_barrier_ev": 0.457, "hole_barrier_ev": 2.328, "r2scan_gap_at_one_k_point_ev": 0.947}, "mean_of_all_stacks": {"electron_barrier_ev": 1.05, "hole_barrier_ev": 1.733, "percent_with_a_gap": 100.0}, "partly_crystallised": false, "strongest_bragg_peak_of_the_cations": 0.262, "closest_pair_across_without_hydrogen": {"atoms": "S–O", "angstrom": 2.97}, "hydrogens_on_no_anion": 0, "oxygens_with_two_or_more_hydrogens": 0, "quench_ps": 14.1, "structure_from_learned_potential": {"lattice_angstrom": [[11.0, 0.0, 0.0], [-5.5, 9.526, 0.0], [0.0, 0.0, 24.427]], "sites_fractional": [["Mo", 0.1558, 0.661, 0.0643], ["S", 0.8225, 0.3282, 0.0009], ["S", 0.8229, 0.3283, 0.1285], ["Mo", 0.3229, 0.9956, 0.0643], ["S", 0.9888, 0.6616, 0.0012], ["S", 0.9897, 0.6605, 0.1285], ["Mo", 0.1563, 0.1612, 0.0652], ["S", 0.8216, 0.8268, 0.0026], ["S", 0.8224, 0.8276, 0.1292], ["Mo", 0.3224, 0.4936, 0.0645], ["S", 0.9897, 0.1612, 0.0016], ["S", 0.99, 0.1624, 0.1288], ["Mo", 0.4899, 0.8283, 0.0643], ["S", 0.156, 0.4942, 0.0007], ["S", 0.1557, 0.4946, 0.1279], ["Mo", 0.4898, 0.3283, 0.0648], ["S", 0.1546, 0.994, 0.0022], ["S", 0.1567, 0.9952, 0.1288], ["Mo", 0.6566, 0.66, 0.0651], ["S", 0.3226, 0.327, 0.0012], ["S", 0.323, 0.3284, 0.1285], ["Mo", 0.8232, 0.9946, 0.0656], ["S", 0.4902, 0.6608, 0.001], ["S", 0.4905, 0.661, 0.1275], ["Mo", 0.6568, 0.162, 0.0648], ["S", 0.323, 0.8285, 0.0005], ["S", 0.3225, 0.8295, 0.1273], ["Mo", 0.8223, 0.4939, 0.0647], ["S", 0.4903, 0.1624, 0.001], ["S", 0.4897, 0.1616, 0.1282], ["Mo", 0.9889, 0.8276, 0.0656], ["S", 0.6562, 0.4942, 0.0011], ["S", 0.6566, 0.4942, 0.1287], ["Mo", 0.9889, 0.328, 0.0645], ["S", 0.6581, 0.9954, 0.0016], ["S", 0.6555, 0.9948, 0.1286], ["O", 0.3095, 0.3176, 0.4691], ["N", 0.6569, 0.08, 0.7687], ["Ti", 0.6559, 0.9731, 0.4123], ["Ti", 0.9474, 0.4465, 0.7464], ["O", 0.6709, 0.3467, 0.6266], ["Al", 0.6367, 0.7106, 0.5021], ["Al", 0.58, 0.9446, 0.5983], ["N", 0.487, 0.5348, 0.2704], ["N", 0.776, 0.8456, 0.6453], ["Al", 0.7565, 0.0831, 0.7092], ["O", 0.5981, 0.2833, 0.8537], ["O", 0.5922, 0.9542, 0.6724], ["O", 0.0548, 0.3197, 0.4775], ["O", 0.7799, 0.9672, 0.3591], ["O", 0.3864, 0.9887, 0.504], ["Al", 0.8361, 0.1329, 0.326], ["O", 0.587, 0.3598, 0.3271], ["Al", 0.7532, 0.2452, 0.6042], ["O", 0.1104, 0.0596, 0.4534], ["O", 0.0105, 0.539, 0.4708], ["Ti", 0.1616, 0.0244, 0.8338], ["Ti", 0.6727, 0.6874, 0.784], ["O", 0.738, 0.6738, 0.3377], ["Al", 0.661, 0.426, 0.8082], ["O", 0.3822, 0.2765, 0.6554], ["Ti", 0.2772, 0.7898, 0.3492], ["O", 0.8056, 0.3767, 0.7955], ["O", 0.993, 0.9203, 0.3551], ["Ti", 0.0868, 0.6842, 0.6705], ["O", 0.0715, 0.1358, 0.8113], ["O", 0.6286, 0.806, 0.8168], ["Ti", 0.686, 0.4786, 0.6838], ["Ti", 0.4627, 0.1878, 0.619], ["O", 0.5781, 0.359, 0.741], ["Ti", 0.1678, 0.344, 0.355], ["O", 0.9045, 0.0627, 0.716], ["O", 0.7315, 0.3088, 0.5272], ["O", 0.985, 0.2476, 0.3631], ["Ti", 0.4304, 0.6781, 0.414], ["O", 0.4724, 0.8848, 0.3991], ["Ti", 0.3448, 0.4577, 0.8056], ["Ti", 0.56, 0.1714, 0.5023], ["O", 0.8325, 0.2461, 0.6723], ["O", 0.5413, 0.2604, 0.4377], ["O", 0.5344, 0.5073, 0.8183], ["O", 0.081, 0.8533, 0.8097], ["O", 0.8256, 0.8066, 0.5245], ["O", 0.099, 0.6625, 0.3643], ["O", 0.1171, 0.279, 0.6607], ["O", 0.6062, 0.8009, 0.5652], ["Al", 0.9325, 0.736, 0.5032], ["O", 0.8197, 0.4304, 0.3878], ["Ti", 0.6579, 0.2877, 0.3726], ["O", 0.8703, 0.2155, 0.8639], ["O", 0.8969, 0.708, 0.4325], ["Al", 0.7191, 0.2035, 0.8333], ["O", 0.4463, 0.1056, 0.6915], ["Al", 0.9557, 0.59, 0.4092], ["Ti", 0.9382, 0.9169, 0.6885], ["Al", 0.4881, 0.9876, 0.7232], ["N", 0.6438, 0.7957, 0.4346], ["N", 0.9819, 0.9502, 0.8903], ["O", 0.2281, 0.2114, 0.3555], ["O", 0.4972, 0.5144, 0.3942], ["O", 0.2772, 0.0362, 0.6], ["O", 0.613, 0.6125, 0.7105], ["Al", 0.4415, 0.1184, 0.8557], ["N", 0.8633, 0.5483, 0.7056], ["N", 0.554, 0.0347, 0.8695], ["O", 0.6541, 0.5559, 0.6114], ["O", 0.8501, 0.8141, 0.7537], ["O", 0.4106, 0.5936, 0.6222], ["O", 0.286, 0.8471, 0.2819], ["O", 0.9425, 0.0925, 0.5195], ["Al", 0.5661, 0.9251, 0.8159], ["Ti", 0.4821, 0.4035, 0.4532], ["Al", 0.1585, 0.5136, 0.4653], ["O", 0.4412, 0.614, 0.4956], ["Ti", 0.1883, 0.1746, 0.6254], ["Ti", 0.8156, 0.8111, 0.3824], ["O", 0.3495, 0.1179, 0.793], ["O", 0.1973, 0.2388, 0.5612], ["Al", 0.5759, 0.5148, 0.3274], ["Ti", 0.8822, 0.2209, 0.5134], ["O", 0.2995, 0.3189, 0.7534], ["Al", 0.0103, 0.5398, 0.5472], ["O", 0.1901, 0.5559, 0.5398], ["O", 0.016, 0.0011, 0.6114], ["O", 0.0309, 0.8065, 0.6969], ["O", 0.3806, 0.6839, 0.3391], ["Ti", 0.1572, 0.0401, 0.3863], ["O", 0.7914, 0.6106, 0.8093], ["O", 0.6954, 0.102, 0.4724], ["Al", 0.1296, 0.2039, 0.4932], ["O", 0.3917, 0.8292, 0.5809], ["Al", 0.2658, 0.7035, 0.757], ["N", 0.9411, 0.3549, 0.5757], ["Al", 0.2715, 0.8656, 0.4561], ["O", 0.8704, 0.5832, 0.5457], ["Al", 0.0103, 0.3462, 0.6421], ["Al", 0.391, 0.22, 0.7308], ["O", 0.8446, 0.1462, 0.2564], ["Ti", 0.3746, 0.6521, 0.5598], ["O", 0.6896, 0.1388, 0.3572], ["O", 0.5644, 0.1006, 0.5876], ["Al", 0.0323, 0.2704, 0.8369], ["Al", 0.6832, 0.4546, 0.5555], ["O", 0.499, 0.2781, 0.5456], ["O", 0.6262, 0.5354, 0.5017], ["O", 0.2807, 0.0564, 0.8903], ["Ti", 0.8457, 0.9452, 0.5762], ["O", 0.26, 0.9365, 0.3934], ["O", 0.0685, 0.5027, 0.6771], ["O", 0.0267, 0.3283, 0.7661], ["O", 0.1066, 0.7052, 0.5955], ["O", 0.4052, 0.8647, 0.7789], ["O", 0.2463, 0.4895, 0.4093], ["O", 0.2837, 0.7097, 0.4505], ["O", 0.33, 0.592, 0.7716], ["Ti", 0.0966, 0.2013, 0.7373], ["O", 0.1452, 0.081, 0.7051], ["O", 0.1914, 0.4274, 0.2912], ["O", 0.1265, 0.8229, 0.5045], ["O", 0.3403, 0.6866, 0.2267], ["Al", 0.3522, 0.5787, 0.2773], ["O", 0.7666, 0.0738, 0.5843], ["Ti", 0.6034, 0.6741, 0.6401], ["Ti", 0.2556, 0.8829, 0.566], ["O", 0.2082, 0.3893, 0.8564], ["O", 0.0788, 0.6295, 0.7703], ["O", 0.2681, 0.7771, 0.6916], ["Al", 0.9514, 0.7193, 0.7666], ["H", 0.4306, 0.7467, 0.2104], ["H", 0.3036, 0.7893, 0.2533], ["H", 0.4822, 0.4776, 0.2371], ["H", 0.9326, 0.216, 0.2414], ["H", 0.5613, 0.019, 0.91], ["H", 0.8946, 0.9246, 0.8677], ["H", 0.9881, 0.0207, 0.9188], ["H", 0.9646, 0.8627, 0.9107]]}, "structure_after_r2scan": {"lattice_angstrom": [[11.0, 0.0, 0.0], [-5.5, 9.526, 0.0], [0.0, 0.0, 24.427]], "sites_fractional": [["Mo", 0.1443, 0.6499, 0.0634], ["S", 0.8105, 0.3166, 0.9997], ["S", 0.8112, 0.3166, 0.128], ["Mo", 0.3112, 0.9839, 0.0634], ["S", 0.977, 0.6503, 1.0], ["S", 0.978, 0.6488, 0.128], ["Mo", 0.1444, 0.1499, 0.0643], ["S", 0.8099, 0.8154, 0.0011], ["S", 0.81, 0.8156, 0.1286], ["Mo", 0.3101, 0.4827, 0.0633], ["S", 0.9776, 0.1497, 0.0004], ["S", 0.978, 0.1507, 0.128], ["Mo", 0.4774, 0.8166, 0.0634], ["S", 0.1437, 0.4831, 0.9993], ["S", 0.144, 0.4832, 0.1274], ["Mo", 0.4777, 0.3168, 0.0637], ["S", 0.1431, 0.9822, 0.0011], ["S", 0.1452, 0.9836, 0.1284], ["Mo", 0.6441, 0.649, 0.064], ["S", 0.3104, 0.3156, 0.9997], ["S", 0.3113, 0.3173, 0.1278], ["Mo", 0.811, 0.9829, 0.0646], ["S", 0.4776, 0.6494, 0.9995], ["S", 0.4778, 0.649, 0.1267], ["Mo", 0.6448, 0.1502, 0.064], ["S", 0.311, 0.8171, 0.9992], ["S", 0.3104, 0.8181, 0.1266], ["Mo", 0.8107, 0.4827, 0.0639], ["S", 0.4788, 0.1507, 0.9999], ["S", 0.4777, 0.1502, 0.1277], ["Mo", 0.9773, 0.8161, 0.0649], ["S", 0.6444, 0.4831, 0.9997], ["S", 0.6441, 0.4825, 0.1279], ["Mo", 0.9774, 0.3169, 0.0636], ["S", 0.6457, 0.9833, 0.0005], ["S", 0.6435, 0.9827, 0.1281], ["O", 0.3146, 0.3206, 0.4684], ["N", 0.662, 0.0861, 0.7698], ["Ti", 0.6623, 0.9744, 0.412], ["Ti", 0.948, 0.4491, 0.7456], ["O", 0.6708, 0.3454, 0.6269], ["Al", 0.6401, 0.7127, 0.5022], ["Al", 0.5836, 0.947, 0.5998], ["N", 0.4879, 0.5362, 0.2697], ["N", 0.7806, 0.847, 0.6463], ["Al", 0.7631, 0.0887, 0.7107], ["O", 0.6037, 0.2895, 0.8542], ["O", 0.5985, 0.9606, 0.6737], ["O", 0.0595, 0.3232, 0.4788], ["O", 0.7813, 0.9671, 0.3569], ["O", 0.3888, 0.9887, 0.5042], ["Al", 0.8422, 0.1367, 0.3261], ["O", 0.5871, 0.3624, 0.3288], ["Al", 0.756, 0.2475, 0.6043], ["O", 0.1145, 0.0617, 0.4532], ["O", 0.0131, 0.5423, 0.4705], ["Ti", 0.1668, 0.0332, 0.8365], ["Ti", 0.6789, 0.6936, 0.7841], ["O", 0.7417, 0.6761, 0.3372], ["Al", 0.6647, 0.4306, 0.8082], ["O", 0.3861, 0.2799, 0.6559], ["Ti", 0.2779, 0.7913, 0.3492], ["O", 0.8085, 0.38, 0.7947], ["O", 0.9988, 0.9247, 0.354], ["Ti", 0.0856, 0.6846, 0.6707], ["O", 0.0774, 0.1444, 0.8124], ["O", 0.6283, 0.8086, 0.8154], ["Ti", 0.6871, 0.4784, 0.6835], ["Ti", 0.4655, 0.1901, 0.6193], ["O", 0.5803, 0.3621, 0.7414], ["Ti", 0.1722, 0.3425, 0.3574], ["O", 0.9102, 0.0672, 0.717], ["O", 0.7334, 0.3095, 0.5283], ["O", 0.9895, 0.2403, 0.3667], ["Ti", 0.4324, 0.6806, 0.4128], ["O", 0.4796, 0.8851, 0.3979], ["Ti", 0.3511, 0.4677, 0.805], ["Ti", 0.562, 0.1704, 0.5023], ["O", 0.8377, 0.2498, 0.6726], ["O", 0.5447, 0.2603, 0.4381], ["O", 0.5416, 0.5145, 0.8179], ["O", 0.092, 0.8609, 0.8131], ["O", 0.8279, 0.8073, 0.5257], ["O", 0.0986, 0.6643, 0.3635], ["O", 0.1211, 0.2819, 0.6611], ["O", 0.6117, 0.8042, 0.5664], ["Al", 0.934, 0.7373, 0.5032], ["O", 0.8204, 0.4318, 0.3894], ["Ti", 0.6603, 0.2889, 0.3725], ["O", 0.8767, 0.2258, 0.8647], ["O", 0.8998, 0.7111, 0.4326], ["Al", 0.7232, 0.2085, 0.8345], ["O", 0.4488, 0.1094, 0.6924], ["Al", 0.9571, 0.5927, 0.409], ["Ti", 0.9431, 0.921, 0.6898], ["Al", 0.4963, 0.9964, 0.7243], ["N", 0.6536, 0.8007, 0.4347], ["N", 0.9794, 0.9541, 0.8893], ["O", 0.2402, 0.2156, 0.3564], ["O", 0.4993, 0.5211, 0.3937], ["O", 0.2797, 0.0363, 0.6007], ["O", 0.6201, 0.6171, 0.7108], ["Al", 0.4462, 0.1258, 0.8573], ["N", 0.8656, 0.5439, 0.7014], ["N", 0.5562, 0.0388, 0.8704], ["O", 0.6555, 0.5556, 0.6111], ["O", 0.8589, 0.8241, 0.7574], ["O", 0.415, 0.5954, 0.6223], ["O", 0.2905, 0.8484, 0.2821], ["O", 0.9477, 0.0947, 0.5199], ["Al", 0.5679, 0.9298, 0.8164], ["Ti", 0.4862, 0.4047, 0.4504], ["Al", 0.1613, 0.5177, 0.4654], ["O", 0.4459, 0.6241, 0.4955], ["Ti", 0.1919, 0.1781, 0.6256], ["Ti", 0.82, 0.8158, 0.381], ["O", 0.3532, 0.1262, 0.7948], ["O", 0.2031, 0.2418, 0.561], ["Al", 0.5784, 0.5191, 0.3267], ["Ti", 0.8861, 0.2218, 0.5143], ["O", 0.305, 0.3269, 0.7535], ["Al", 0.0117, 0.5421, 0.5469], ["O", 0.1941, 0.5627, 0.5394], ["O", 0.0186, 0.0053, 0.6133], ["O", 0.0311, 0.8077, 0.6992], ["O", 0.3783, 0.6824, 0.3391], ["Ti", 0.1617, 0.0427, 0.386], ["O", 0.7981, 0.6139, 0.8081], ["O", 0.6985, 0.1039, 0.4728], ["Al", 0.1347, 0.2067, 0.4931], ["O", 0.3956, 0.8314, 0.5822], ["Al", 0.2674, 0.7103, 0.7564], ["N", 0.945, 0.3576, 0.5758], ["Al", 0.2706, 0.8672, 0.4567], ["O", 0.8707, 0.5835, 0.5453], ["Al", 0.0155, 0.3506, 0.6424], ["Al", 0.3923, 0.223, 0.7314], ["O", 0.8571, 0.1581, 0.2571], ["Ti", 0.3783, 0.6554, 0.5604], ["O", 0.6963, 0.143, 0.3569], ["O", 0.5673, 0.1013, 0.5883], ["Al", 0.0378, 0.2791, 0.8374], ["Al", 0.6835, 0.4544, 0.5548], ["O", 0.5016, 0.2781, 0.546], ["O", 0.6247, 0.535, 0.5009], ["O", 0.286, 0.0677, 0.8922], ["Ti", 0.8482, 0.9473, 0.5771], ["O", 0.2644, 0.939, 0.3939], ["O", 0.0754, 0.5067, 0.6774], ["O", 0.0309, 0.3328, 0.7661], ["O", 0.1066, 0.7074, 0.5955], ["O", 0.4077, 0.8706, 0.7782], ["O", 0.2497, 0.4913, 0.4107], ["O", 0.2848, 0.7134, 0.4484], ["O", 0.3311, 0.5976, 0.7701], ["Ti", 0.1028, 0.2075, 0.7384], ["O", 0.1529, 0.0869, 0.7066], ["O", 0.1902, 0.423, 0.2936], ["O", 0.1278, 0.8253, 0.505], ["O", 0.328, 0.6779, 0.2277], ["Al", 0.3494, 0.5747, 0.2777], ["O", 0.7704, 0.0754, 0.5846], ["Ti", 0.6075, 0.6758, 0.6403], ["Ti", 0.2577, 0.8828, 0.5669], ["O", 0.2152, 0.3981, 0.8557], ["O", 0.0786, 0.6356, 0.7691], ["O", 0.2672, 0.7792, 0.6904], ["Al", 0.9622, 0.7311, 0.7703], ["H", 0.4103, 0.7274, 0.2051], ["H", 0.3034, 0.786, 0.2534], ["H", 0.4711, 0.4663, 0.2394], ["H", 0.9457, 0.2262, 0.2418], ["H", 0.5626, 0.0215, 0.9109], ["H", 0.8963, 0.931, 0.8644], ["H", 0.9798, 0.0204, 0.9185], ["H", 0.9596, 0.8641, 0.9085]]}, "definitions": "The barrier for holes is the channel's valence edge less the insulator's, and that for electrons is the insulator's conduction edge less the channel's. By our own rule, the glass's valence edge passes over one filled level for every 20 anions, which in oxides usually puts it 0.2 to 0.7 eV under the highest, and with nitrogen can put it further. Its conduction edge passes over up to as many empty levels that are spread over fewer than ten atoms.", "run_times": ["r²SCAN and HSE06 on the channel in our DFT code, 2 runs (3 to 12 atoms): 8 to 30 s each on 16 vCPUs (AMD EPYC, Intel Xeon).", "melt, quench and vibrations of the glass with PET-MAD, 6 runs (112 atoms): 2,227 to 2,305 s each on 4 vCPUs (AMD EPYC).", "r²SCAN relaxation of the glass in our DFT code, 6 runs (112 atoms): 220 to 938 s each on 16 vCPUs (AMD EPYC).", "levels of the glass in our DFT code, once with HSE06 and twice with dielectric-dependent PBE0, 6 runs (112 atoms): 280 to 652 s each on 16 vCPUs (AMD EPYC).", "melt and quench of the film with PET-MAD, 16 runs (140 atoms): 2,239 to 4,542 s each on 4 vCPUs (AMD EPYC).", "relaxation of the sheet on the film with PET-MAD and D3, 16 runs (176 atoms): 409 to 1,082 s each on 4 vCPUs (AMD EPYC).", "r²SCAN+rVV10 relaxation of the stack in our DFT code, 16 runs (176 atoms): 71 to 265 s each on 16 vCPUs (AMD EPYC, Intel Xeon)."]}